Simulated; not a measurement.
{"formula": "Rb2PaF7", "space_group": "C2/c", "property": "quasiparticle band gap", "method": {"name": "G₀W₀ from r²SCAN with the DFT code's correction for the incomplete basis, without phonons or spin–orbit coupling, but for the values that name the coupling", "program": "The DFT code, with the basis correction from", "known_error": "In our tests on 2 compounds of Ce, G₀W₀ from r²SCAN with the basis correction and the self-energy's diagonal alone was 0.5 eV (382%) wider than the one measured band gap, of 0.13 eV. It lay 0.07 eV below one measured optical gap (2%), which an exciton can lower. Spin–orbit coupling was included in those tests. No compound of Pa was in those tests."}, "notes": ["For the gap with spin–orbit coupling, each band edge is moved as the coupling moves it in r²SCAN.", "Excitons absorb light below this gap: in our calculations on halides by 0.1 eV in a network with a narrow gap, as in PbI₂, and by 0.5 to 2.3 eV where the gap is wide or the complexes are separate, as in NaCl, LiF and Cs₂TiBr₆.", "Coordinates of k are in the reciprocal axes of the conventional cell.", "The remaining notes are on the crystal's structure and ground state.", "Few compounds of Pa have been made, so a missing competing phase is likelier than usual."], "values": {"band_gap_eV": 8.28, "gap_type": "direct, or nearly so", "valence_top_at": "zone-boundary point k = (1, 0, 0)", "conduction_bottom_at": "zone-boundary point k = (1, 0, 0)", "least_direct_gap_eV": 8.28, "numerical_error_eV": 0.25, "quasiparticle_weight_at_valence_top": 0.77, "quasiparticle_weight_at_conduction_bottom": 0.75, "gap_between_the_same_states_in_r²SCAN_eV": 4.68, "gap_between_the_same_states_with_bare_exchange_eV": null, "band_gap_with_spin_orbit_eV": 7.93, "least_direct_gap_with_spin_orbit_eV": 7.93}, "structure": {"cell": {"a": 14.114, "b": 6.972, "c": 8.208, "beta": 124.75}, "sites": [["Rb", "8f", 0.1723, 0.0093, 0.112], ["Pa", "4e", 0, 0.4733, 0.25], ["F", "4e", 0, 0.1563, 0.25], ["F", "8f", 0.073, 0.3712, 0.0798], ["F", "8f", 0.1102, 0.2864, 0.7911], ["F", "8f", 0.1713, 0.3821, 0.4872]], "relaxed_in": "r²SCAN", "starting_structure": "a measured one from the Crystallography Open Database"}, "ground_state": {"method": "r²SCAN", "program": "dft", "energy_above_hull_meV_per_atom": 0, "band_gap_eV": 4.68, "band_gap_with_spin_orbit_eV": 4.33, "magnetic_order": "none"}, "notes_on_the_results": {"notes": ["Other k-points, in another valley or along a flat band, lie so near an edge in energy that whether the gap is direct is too close to tell. Taken at face value, the valence band is 0.01 eV lower at the zone-boundary point k = (0, 0, 0.5) than at the zone-boundary point k = (1, 0, 0), and the conduction band is about as high at the zone-boundary point k = (0.5, 0.5, 0) as at the zone-boundary point k = (1, 0, 0).", "On 16 k-points, with the screening and the empty bands cut off at 100 eV, G₀W₀'s gap is an unconverged 8.85 eV between the final edge states. Extrapolating the mesh, from 8 and 16 points, changes that by −0.02 eV. The DFT code's own correction for the incomplete basis, taken from two further runs on that finer mesh, one without it and one with it and with the program's own choice of bands and screening cutoff, changes it by −0.55 eV. The numerical error is about ±0.25 eV, mostly from the basis. The basis's share of that error isn't measured for this crystal, but is taken as 40% of the correction, and at least 0.25 eV.", "An edge lies at a k-point that only the coarser mesh has, so the gap with bare exchange isn't given.", "Leaving out phonons usually makes so wide a gap wider than the real one, but G₀W₀ itself can fall short here, and the two errors then partly cancel: against measured gaps with the phonons' narrowing removed, G₀W₀ from r²SCAN (with an extrapolated basis) was 0.3 eV too narrow in MgO and 0.9 in LiF.", "The compact f levels of Pa converge very slowly with the basis in GW, so where they form a band edge, the gap rests on the DFT code's correction for that basis, and may be off by a few tenths of an eV. Its accuracy isn't established for Pa, where the error may be larger.", "An empty f level of Pa may form the conduction bottom.", "As is usual, this G₀W₀ takes only the self-energy's diagonal, and linearises the quasiparticle equation. The weights Z are from the runs without the basis correction.", "The DFT code gives the quasiparticle levels and their correction for the basis, and our own scripts extrapolate them in k-points and interpolate them onto a denser mesh of k-points."]}, "run_times": {"this_property": ["G₀W₀@r²SCAN quasiparticle energies with their ground state (20 atoms, 2×2×2 k-mesh, 833 bands, 100 eV screening cutoff): 68 s on 4 vCPUs (AMD EPYC).", "G₀W₀@r²SCAN quasiparticle energies with their ground state (20 atoms, 16 k-points, 833 bands, 100 eV screening cutoff): 42 s on 16 vCPUs (Intel Xeon).", "r²SCAN single point with band energies, 2 runs (20 atoms, 30 k-points): 13 s (bands at 1 k-point) and 14 s (bands at 3 k-points) on 4 vCPUs (Intel Xeon 6975P-C).", "G₀W₀@r²SCAN quasiparticle energies without the basis correction, with their ground state (20 atoms, 16 k-points, 833 bands, 100 eV screening cutoff): 60 s on 16 vCPUs (Intel Xeon).", "G₀W₀@r²SCAN quasiparticle energies with the basis correction, with their ground state (20 atoms, 16 k-points, 549 bands, 101 eV screening cutoff): 59 s on 16 vCPUs (Intel Xeon).", "r²SCAN+SOC single point with band energies (20 atoms, 30 k-points, with a search for the band edges over many further k-points): 20 s on 16 vCPUs (AMD EPYC 9R45).", "Together these used 55 vCPU-minutes."]}}